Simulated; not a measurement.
{"formula": "PtAg8Au2", "space_group": "Immm", "property": "orbital make-up of the electronic states", "method": {"name": "r²SCAN, with Löwdin's projections of the states", "program": "our DFT code", "known_error": "In our tests on 61 crystals, our DFT code and VASP agreed within 0.05 eV on a centre and 1 point on a share nine times in ten, but another choice of orbitals often changes a share by 10 to 60% of itself, and typically moves a centre by 0.1 eV, or by 0.3 for an early metal's d and 0.7 for a metal's p."}, "notes": ["Our DFT code projects the states on free atoms' orbitals, made orthogonal by Löwdin's method, and our own script averages over energy, so counts and shares are approximate.", "A shell's centre is the mean energy of the middle 80% of its filled states, over all its element's atoms, and its marks are the means around their 10% and 90% points. Its count includes its share of the bonds, so a formally empty shell has one too.", "Energies are from the Fermi level, and states are counted down to −12 eV. A shell may have gaps between its marks, so its centre is a mean and needn't be a level. Weight in a distant band can pull a mark far out, and the centre too.", "Densities of states are of both spins, and are converged to about 5%, except beside narrow peaks and in dips. Those at the Fermi level are averaged over about 0.1 eV, so beside a steep edge they take in its tail.", "These states are calculated without spin–orbit coupling, which would split Au 5d and Pt 5d."], "caution": "Some of these results are doubtful; see the notes after them.", "values": {"filled_shells": {"Pt 5d": {"electrons_per_atom": 9.4, "centre_eV": -2.2, "lower_mark_eV": -5.0, "upper_mark_eV": -1.2}, "Ag 4d": {"electrons_per_atom": 9.9, "centre_eV": -4.49, "lower_mark_eV": -5.9, "upper_mark_eV": -2.9}, "Au 5d": {"electrons_per_atom": 9.8, "centre_eV": -4.33, "lower_mark_eV": -6.0, "upper_mark_eV": -2.7}}, "states_at_the_fermi_level_per_eV_per_atom": 0.28, "mean_states_per_eV_per_atom_in_ranges_from_the_fermi_level": {"−1.5 to 0 eV": 0.36, "−0.3 to 0 eV": 0.25, "0 to 0.3 eV": 0.27, "0 to 1.5 eV": 0.28}, "shares_at_the_fermi_level_percent": {"Ag 4d": 13, "Pt 5d": 11, "Au 5d": 4, "the rest": 72}, "states_at_the_fermi_level_per_eV_per_atom_of_its_element": {"Pt 5d": 0.34, "Ag 4d": 0.049, "Au 5d": 0.055}}, "structure": {"cell": {"a": 4.419, "b": 7.212, "c": 12.335}, "sites": [["Pt", "2a", 0, 0, 0], ["Ag", "4h", 0, 0.2049, 0.5], ["Ag", "4j", 0.5, 0, 0.1498], ["Ag", "8l", 0, 0.287, 0.1469], ["Au", "4i", 0, 0, 0.3013]], "relaxed_in": "r²SCAN", "starting_structure": "a calculated one from the Alexandria database"}, "ground_state": {"method": "r²SCAN", "program": "our DFT code", "energy_above_hull_meV_per_atom": 78, "magnetic_order": "none"}, "notes_on_the_results": {"notes": ["Within 1.5 eV of the Fermi level the density of states, per eV and atom and averaged over about 0.1 eV, is highest (1.27) at the lower end of that range. Within 1.5 eV of the Fermi level it is lowest (0.23) at −0.25 eV.", "The rest of the states lies in shells that aren't named, such as most elements' outer s, or in no orbital, as between the atoms. At the Fermi level it is so large that the named shells are a poor description. Most metals' empty p shells aren't projected on, so their neighbours' counts and shares take in part of that weight."]}, "run_times": {"this_property": ["Our DFT code, r²SCAN single point with density of states (11 atoms, 9×9×9 k-mesh, 16×16×16 k-mesh for the density of states): 2.5 min on 16 vCPUs (Intel Xeon)."]}}